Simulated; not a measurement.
{"formula": "SrTe3O8", "space_group": "P4_2/m", "property": "point defect", "of": {"defect": "interstitial H"}, "method": {"name": "DD-RSH-CAM supercell at one k-point, with the atoms held where r²SCAN left them after a search in PBEsol, and corrected for its size", "program": "VASP 6.6.1, with our DFT code for the band gap and the permittivities, and pydefect 0.10.1 for the correction"}, "notes": ["Charges from +1 to −1 were calculated, in a supercell of 48 atoms whose images lie 9.6 Å apart. There, at one mean-value k-point, away from Γ, VASP relaxed 13 defect structures with PBEsol, and then, with r²SCAN, the best at each charge that the defect held. A relaxation stops, often at its first step in the second functional, once it is predicted to gain under 4 meV more in the first or 8 meV in the second, and that gain is counted. One that runs out of steps may have up to 50 meV left. The size correction (after Kumagai and Oba) uses a static permittivity of 19 to 30 by axis.", "Only its likeliest places were calculated, so a lower one may have been missed. Only the nearest neighbours are listed, so longer bonds may be left out.", "In our tests on nine oxides of Zn, Cd or main-group metals, DD-RSH-CAM's gap was always wider than the measured one, by 0.7 eV on average. So this gap may be too wide, and levels may lie nearer one edge or both than is given.", "The remaining notes are on the crystal's structure and ground state.", "The gap in r²SCAN is typically 20 to 30% too narrow, by our tests."], "caution": "Some of these results are doubtful; see the notes after them.", "structure": {"cell": {"a": 6.87, "c": 6.776}, "sites": [["Sr", "2e", 0, 0, 0.25], ["Te", "2c", 0, 0.5, 0], ["Te", "4j", 0.436, 0.2169, 0], ["O", "4j", 0.119, 0.2453, 0], ["O", "4j", 0.3231, 0.9541, 0], ["O", "8k", 0.1852, 0.5901, 0.1947]], "relaxed_in": "r²SCAN", "starting_structure": "a measured one from the Crystallography Open Database"}, "values": {"host_band_gap_eV": 4.54, "stable_charges": null, "transition_levels": [{"charges": "+1/-1", "above_valence_band_eV": null, "below_conduction_band_eV": null}]}, "ground_state": {"method": "r²SCAN", "program": "our DFT code", "energy_above_hull_meV_per_atom": 0, "magnetic_order": "none"}, "notes_on_the_results": {"notes": ["VASP then ran DD-RSH-CAM on three of the defect's structures and on the perfect cell, with the atoms held. Those are the states that were stable in r²SCAN or might become so, and the hybrid hasn't tested any other charge. The valence-band top is the perfect cell's highest level, moved by r²SCAN's step from its k-point to the true top, and the gap of 4.5 eV is DD-RSH-CAM's by our DFT code. These values leave out spin–orbit coupling, which narrows the ground state's gap by 0.03 eV. DD-RSH-CAM's share of exact exchange falls from 100% at short range to 21% at long range, which is the inverse of the crystal's electronic permittivity, and is half way between at 0.3 Å.", "As the Fermi level rises through the gap, the defect's charge seems to go from +1 to −1. (+1/−1) isn't settled: at a charge of 0, the search for a trapped electron found only one that has at most a quarter of its orbital on any one atom, and whose depth this method can't give. Such a carrier can still be a small polaron that one atom shares with its neighbours. By r²SCAN or r²SCAN+rVV10, with the self-interaction taken out, most that we examined had over two thirds of their orbital on seven atoms. Whatever that state's energy, the charges +1 and −1 cross 3.19 eV above the valence-band top and 1.34 eV below the conduction-band bottom, so the donor level is at least that deep. The charge of −1 may not be stable at all, since the state at a charge of 0 may lie lower.", "Counting from the valence-band top, the study from r²SCAN's energies, in HSE06's gap of 3.7 eV, has (+1/−1) unsettled at 2.62 eV.", "At a charge of +1, it has 1 O at 0.97 Å. At a charge of −1, it has 1 O at 0.99 Å.", "At a charge of −1, DD-RSH-CAM leaves a force of 0.9 eV/Å, net of any in the perfect cell, on an atom, so that state might gain up to some tenths of an eV by relaxing.", "In r²SCAN the lowest state at a charge of −1 came from the proton's own structure, and lies 0.03 eV below the best from the other starting structures. From +1 to that state the H stays bonded to O, and one Te–O bond lengthens from 1.92 to 2.43 Å."], "on_the_method": {"known_error": "This sort of defect wasn't checked systematically, but donors' levels deeper than 0.1 eV were 0.4 eV from measured ones on average, and anion vacancies' 0.2 eV."}}, "run_times": {"this_property": ["Our DFT code, r²SCAN DFPT permittivity and Born charges with their ground state (24 atoms, 36 k-points, further k-points of its own for the field's response): 2.5 min on 4 vCPUs (Intel Xeon 6975P-C).", "Our DFT code, RPA@r²SCAN dielectric matrix at one q-point with its ground state (24 atoms, 2 k-points, 1,334 empty bands, 150 eV screening cutoff): 47 s on 16 vCPUs (AMD EPYC).", "Our DFT code, DD-RSH-CAM single point (24 atoms, 36 k-points): 80 s on 16 vCPUs (AMD EPYC).", "Our DFT code, DD-RSH-CAM's screened stand-in single point with band energies (24 atoms, 36 k-points, bands at 1 k-point): 1.8 min on 16 vCPUs (AMD EPYC).", "Our DFT code, r²SCAN single point (24 atoms, 36 k-points): 11 s on 4 vCPUs (Intel Xeon).", "Our DFT code, HSE06 single point with band energies (24 atoms, 36 k-points, bands at 1 k-point): 76 s on 16 vCPUs (AMD EPYC).", "Our DFT code, r²SCAN single point with band energies (24 atoms, 54 k-points, bands at 4 k-points): 13 s on 4 vCPUs (AMD EPYC).", "Our DFT code, r²SCAN DFPT Γ-point phonons, permittivity and Born charges with their ground state (24 atoms, 36 k-points, further k-points of its own for the field's response): 92 s on 16 vCPUs (AMD EPYC).", "pydefect, finite-size charge corrections, 28 runs: 2 to 4 s each on 4 vCPUs, summing to 73 s.", "Its runs, timed or not, include those on the perfect crystal, and the semilocal search for the defect's structures."]}}